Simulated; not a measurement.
{"molecule": "CrBr4", "what": "How chromium tetrabromide ionises, takes up an electron and breaks into ions, in the gas", "formula": "Br4Cr", "about": "Each species is calculated as one molecule in vacuum, in its lowest form found. Molecules are chosen to fill series, and some have never been made.", "series": ["The ions of MBr4, in the gas", "The ions of CrX4, in the gas", "The ions of CrBrₙ, in the gas", "Ions by the loss of Br from MBr4, in the gas", "Ions by the loss of X from CrX4, in the gas", "Ions by the loss of Br from CrBrₙ, in the gas"], "method": {"program": "PySCF 2.15.1, with density fitting. Our own code converges most of its orbitals, by direct minimisation, moves the atoms, and does some of its sums in a faster order.", "structures": "Relaxed in ωB97X-D3(BJ) and def2-TZVP (def2-SVP on C and H past 12 atoms), with core potentials beyond Kr, and with diffuse s and p functions for an anion. Differences of its forces gave the harmonic vibrations. Hirshfeld's charges and spins rest on spherical, spin-restricted Hartree–Fock atoms in their ground configurations, with fractional fillings.", "search": "A neutral's shapes, conformers and spins were searched with the learned potential OrbMol-v2, and then with DFT. Each ion was relaxed in its likely spins, first in def2-SVP, from the neutral's structure, from forms that the potential proposed and, with up to 8 atoms, from stretched and bent ones. It's the lowest form that any start reached, even if its bonds changed. Other isomers weren't searched for, and may lie lower. For CrBr4⁺ and CrBr3⁺, a low form with other bonds that the search had passed over was then tried in ωB97M-V. Whatever its spin, such a further form is given only if, with the shared terms, it's over 0.05 eV below the first in ωB97M-V, and below it in another functional too.", "energies": "Differences of single points on those structures, with all electrons and scalar relativity (X2C), in x2c-TZVPPall with diffuse s, p and d functions (on H, x2c-TZVPall with a diffuse s). Each electronic state is the lowest found in ωB97X-D3(BJ), and the other methods start from it. Open shells are unrestricted, and so is a singlet where that was found to lower it. The main method is ωB97M-V, whose VV10 term is added after convergence, and B2GP-PLYP is a double hybrid. Each species has the spin that is lowest in ωB97M-V, unless all three other functionals put another lower. PBE0, and r²SCAN more so, tend to spread a hole or an extra electron too widely, which makes such ions too stable. An anion counts only if it holds its electron, in ωB97M-V and at its own structure, since the energy of one that doesn't depends on the basis.", "CCSD(T)": "On BHandHLYP's determinant of the same state, in x2c-QZVPPall with diffuse s to f functions (on H, x2c-TZVPPall with diffuse s and p). The empty orbitals are cut to the natural ones with fillings over about 10⁻⁴, and MP2 adds the rest. The valence is correlated, with the outer core of groups 1 to 12 and the filled d shell of groups 13 and 14. It isn't extrapolated to a complete basis.", "shared_terms": "Every method's value includes the same spin–orbit shift, from two-component X2C with Boettger's screening, in a split-valence basis, with 30% exact and 70% non-collinear Slater exchange, whose spin part is scaled where a transition metal's spin would otherwise change. In tests that scaling itself lowered a state by up to 0.14 eV (2% of an ionisation energy), and which states had it isn't recorded. The shift can also miss much of a degenerate level's lowering, which matters most in small radicals of heavy metals. Adiabatic values and thresholds are for 0 K, with the same unscaled zero-point energies. Vertical ones have none. An affinity is positive where the anion lies below the neutral.", "neutrals_whose_search_was_refined_in_PBE0-D3(BJ)_in_dft": ["CrBr4", "CrBr3"]}, "checks_against_measurements": ["On 24 measured vertical ionisation energies of transition metals' compounds (d⁰ and d¹⁰ halides and oxides, metallocenes and two carbonyls), ωB97M-V is off by a mean of 0.22 eV (2.3%), which passes the limit of 5% that was set beforehand, as do its trends. It had no case like this one, so this counts as unchecked.", "On 23 measured adiabatic ionisation energies of transition metals' compounds (small oxides, carbonyls, Cp compounds and three monofluorides), ωB97M-V is off by a mean of 0.22 eV (2.9%), which passes the limit of 5% that was set beforehand, as do its trends. It had no case like this one, so this counts as unchecked.", "On 36 measured adiabatic electron affinities of transition metals' compounds (mostly oxides and carbonyls, with only two halides), ωB97M-V is off by a mean of 0.20 eV (9.8%), which passes the limit of 12% that was set beforehand, as do its trends. It had no case like this one, so this counts as unchecked.", "On 14 measured vertical detachment energies (two thirds of them of metal halides' closed-shell anions), ωB97M-V is off by a mean of 0.13 eV (2.7%), but that is too few to judge. It gave no value for 1 more. Its mean signed error is -2.0%, and its largest is 0.22 eV. Its differences between related molecules are 17% off, and 5 of the 5 that are clearly not zero have the right sign. The other methods' mean errors are PBE0-D3(BJ) 11.1% on 14, r²SCAN-D4 15.0% on 14, B2GP-PLYP-D3(BJ) 5.4% on 14, CCSD(T) 1.2% on 14.", "On 16 measured thresholds of dissociative ionisation (of halomethanes, three hydrides and three carbonyls), ωB97M-V is off by a mean of 0.25 eV (2.1%), which passes the limit of 3% that was set beforehand, as do its trends. It had no case like this one, so this counts as unchecked.", "Vertical affinities and the other thresholds have no check of their own."], "check_of_the_search": "120 of these molecules, of up to 25 atoms, were drawn at random and calculated again from other starts, with twice the search. Of 63 main-group ones, 59 kept their ionisation energies and adiabatic affinity within 0.05 eV (about 0.5% of an ionisation energy), and in 1 a value changed by over 0.2 eV or only one search found the ion. Of 57 with a transition metal, 54 kept their ionisation energies and adiabatic affinity within 0.05 eV (about 0.5% of an ionisation energy), and in none a value changed by over 0.2 eV or only one search found the ion.", "check_in_a_second_code": "Psi4 1.11 repeated ωB97M-V's single points for 56 small molecules drawn at random, from its own first guess and with no search for the electronic state. Of 99 adiabatic ionisation energies and affinities, 88 agree within 0.02 eV (about 0.2% of an ionisation energy, or 1% of an affinity), and 9 differ by over 0.1 eV. In 8 of those Psi4's total energies are the higher, as they would be if it stopped in a higher state. The median difference is 0.3 meV. ", "doubts": ["Some of these results are doubtful; see the notes after them."], "ionisation": {"vertical_ionisation_energy": {"eV": {"ωB97M-V": 10.19, "PBE0-D3(BJ)": 9.8, "r²SCAN-D4": 9.29, "B2GP-PLYP-D3(BJ)": 10.95, "CCSD(T)": 9.68}, "agreement": "They agree on its sign, and span 1.66 eV (16% of ωB97M-V's).", "of_which_eV": {"spin–orbit": -0.04}}, "adiabatic_ionisation_energy": {"eV": {"ωB97M-V": 10.07, "PBE0-D3(BJ)": 9.75, "r²SCAN-D4": 9.3, "B2GP-PLYP-D3(BJ)": 9.61, "CCSD(T)": 9.48}, "agreement": "They agree on its sign, and span 0.77 eV (8% of ωB97M-V's).", "of_which_eV": {"zero-point": 0.02, "spin–orbit": -0.02}}, "the_ion's_relaxation_from_the_neutral's_structure_in_ωB97M-V_eV": -0.14, "the_orbital_that_is_emptied_in_ωB97M-V": {"percent_on": {"Br 4p": 51, "Cr 3d": 46}, "rms_radius_Å": 1.8, "without_that_electron_it_is_a": "doublet"}}, "attachment": {"vertical_electron_affinity": {"eV": {"ωB97M-V": 3.75, "PBE0-D3(BJ)": 3.44, "r²SCAN-D4": 3.01, "B2GP-PLYP-D3(BJ)": 3.02, "CCSD(T)": 3.37}, "agreement": "They agree on its sign, and span 0.74 eV (20% of ωB97M-V's).", "of_which_eV": {"spin–orbit": 0.01}}, "adiabatic_electron_affinity": {"eV": {"ωB97M-V": 4.38, "PBE0-D3(BJ)": 4.06, "r²SCAN-D4": 3.62, "B2GP-PLYP-D3(BJ)": 3.62, "CCSD(T)": 3.94}, "agreement": "They agree on its sign, and span 0.76 eV (17% of ωB97M-V's).", "of_which_eV": {"zero-point": 0.02, "spin–orbit": -0.01}}, "anion's_vertical_detachment_energy": {"eV": {"ωB97M-V": 4.9, "PBE0-D3(BJ)": 4.52, "r²SCAN-D4": 4.04, "B2GP-PLYP-D3(BJ)": 4.46, "CCSD(T)": 4.54}, "agreement": "They agree on its sign, and span 0.86 eV (18% of ωB97M-V's).", "of_which_eV": {"spin–orbit": -0.03}}, "the_ion's_relaxation_from_the_neutral's_structure_in_ωB97M-V_eV": -0.63, "the_extra_electron's_orbital_in_the_relaxed_anion_in_ωB97M-V": {"percent_on": {"Cr 3d": 49, "Br 4p": 47}, "rms_radius_Å": 1.9, "without_that_electron_it_is_a": "triplet"}}, "breaking": {"a_threshold_is": "The least energy that an electron has to bring, for two parts at rest in their lowest forms. An ion can appear later than that, since no barrier or rate of breaking is calculated, and attachment happens only at the molecule's resonances, which aren't calculated either. A negative threshold means that the step gives out energy. To break a bond into neutrals or an ion pair, an electron usually has to excite the molecule first, which can take several eV more than the energy given. Only the breaks that are listed were calculated, and another, such as one within a ligand or the loss of H2 or HX, may need less.", "breaks": [{"parts": [{"species": "CrBr3", "name": "chromium tribromide", "spins": {"CrBr3": "quartet", "CrBr3⁺": "triplet", "CrBr3⁻": "quintet"}, "in_ωB97M-V_eV": {"adiabatic ionisation energy": 10.02, "adiabatic electron affinity": 4.05}}, {"species": "Br", "name": "bromine atom", "spins": {"Br": "doublet", "Br⁺": "triplet", "Br⁻": "singlet"}, "in_ωB97M-V_eV": {"adiabatic ionisation energy": 11.71, "adiabatic electron affinity": 3.23}}], "thresholds": [{"bond dissociation energy at 0 K": "CrBr4 → CrBr3 + Br", "eV": {"ωB97M-V": 1.6, "PBE0-D3(BJ)": 1.87, "r²SCAN-D4": 2.42, "B2GP-PLYP-D3(BJ)": 2.34, "CCSD(T)": 2.04}, "agreement": "They agree on its sign, and span 0.82 eV (51% of ωB97M-V's).", "of_which_eV": {"zero-point": -0.04, "spin–orbit": -0.15}}, {"dissociative ionisation": "e⁻ + CrBr4 → CrBr3⁺ + Br + 2 e⁻", "eV": {"ωB97M-V": 11.62, "PBE0-D3(BJ)": 11.6, "r²SCAN-D4": 11.69, "B2GP-PLYP-D3(BJ)": 12.43, "CCSD(T)": 11.64}, "agreement": "They agree on its sign, and span 0.83 eV (7% of ωB97M-V's).", "of_which_eV": {"zero-point": -0.03, "spin–orbit": -0.18}, "dissociation_energy_of_CrBr4⁺_into_these_in_ωB97M-V_eV": 1.54}, {"dissociative ionisation": "e⁻ + CrBr4 → CrBr3 + Br⁺ + 2 e⁻", "eV": {"ωB97M-V": 13.31, "PBE0-D3(BJ)": 13.62, "r²SCAN-D4": 14.23, "B2GP-PLYP-D3(BJ)": 14.02, "CCSD(T)": 13.71}, "agreement": "They agree on its sign, and span 0.92 eV (7% of ωB97M-V's).", "of_which_eV": {"zero-point": -0.04, "spin–orbit": -0.2}, "dissociation_energy_of_CrBr4⁺_into_these_in_ωB97M-V_eV": 3.23}, {"dissociative attachment": "e⁻ + CrBr4 → CrBr3⁻ + Br", "eV": {"ωB97M-V": -2.45, "PBE0-D3(BJ)": -1.9, "r²SCAN-D4": -1.02, "B2GP-PLYP-D3(BJ)": -1.48, "CCSD(T)": -1.83}, "agreement": "They agree on its sign, and span 1.43 eV (58% of ωB97M-V's).", "of_which_eV": {"zero-point": -0.05, "spin–orbit": -0.13}, "dissociation_energy_of_CrBr4⁻_into_these_in_ωB97M-V_eV": 1.93}, {"dissociative attachment": "e⁻ + CrBr4 → CrBr3 + Br⁻", "eV": {"ωB97M-V": -1.63, "PBE0-D3(BJ)": -1.39, "r²SCAN-D4": -0.91, "B2GP-PLYP-D3(BJ)": -0.89, "CCSD(T)": -1.22}, "agreement": "They agree on its sign, and span 0.74 eV (45% of ωB97M-V's).", "of_which_eV": {"zero-point": -0.04, "spin–orbit": 0.01}, "dissociation_energy_of_CrBr4⁻_into_these_in_ωB97M-V_eV": 2.75}, {"ion pair": "e⁻ + CrBr4 → CrBr3⁺ + Br⁻ + e⁻", "eV": {"ωB97M-V": 8.39, "PBE0-D3(BJ)": 8.34, "r²SCAN-D4": 8.36, "B2GP-PLYP-D3(BJ)": 9.19, "CCSD(T)": 8.38}, "agreement": "They agree on its sign, and span 0.85 eV (10% of ωB97M-V's).", "of_which_eV": {"zero-point": -0.03, "spin–orbit": -0.02}}]}], "notes": ["In ωB97M-V the lowest dissociative ionisation here is e⁻ + CrBr4 → CrBr3⁺ + Br + 2 e⁻, at 11.62 eV. It's the lowest in the other methods too.", "In ωB97M-V the lowest dissociative attachment here is e⁻ + CrBr4 → CrBr3⁻ + Br, at -2.45 eV. It's the lowest in the other methods too."]}, "structures": [{"species": "CrBr4", "spin": "triplet", "⟨S²⟩_in_ωB97M-V": 2.09, "spins_relaxed": ["singlet", "triplet"], "in_ωB97X-D3(BJ)": {"parts": [{"part": "Cr", "count": 1, "Hirshfeld_charge_e": 0.41, "Hirshfeld_spin": 2.01}, {"part": "Br", "count": 4, "distances_Å": {"Cr–Br": 2.235}, "Hirshfeld_charge_e": -0.1, "Hirshfeld_spin": 0.0}], "angles_degrees": {"Br–Cr–Br": [109, 110]}, "zero_point_energy_eV": 0.115, "harmonic_wavenumbers_cm⁻¹": "73 73 86 87 88 245 400 400 400", "atoms_Å": "Cr 0.000 0.000 0.000; Br 0.538 -2.165 0.122; Br 0.090 0.676 -2.128; Br 1.446 1.188 1.220; Br -2.068 0.306 0.789"}}, {"species": "CrBr4⁺", "spin": "doublet", "⟨S²⟩_in_ωB97M-V": 0.84, "spins_relaxed": ["doublet", "quartet"], "electronic_energies_of_other_low_spins_over_this_one_eV": {"quartet": {"ωB97M-V": 0.04, "PBE0-D3(BJ)": 0.46, "r²SCAN-D4": 1.49, "B2GP-PLYP-D3(BJ)": 1.15}}, "starts_relaxed": {"by the learned potential": 40, "by DFT": 17}, "in_ωB97X-D3(BJ)": {"parts": [{"part": "Cr", "count": 1, "Hirshfeld_charge_e": 0.47, "Hirshfeld_spin": 1.18}, {"part": "Br", "count": 4, "distances_Å": {"Cr–Br": 2.167}, "Hirshfeld_charge_e": 0.13, "Hirshfeld_spin": -0.04}], "angles_degrees": {"Br–Cr–Br": [109, 110]}, "zero_point_energy_eV": 0.13, "harmonic_wavenumbers_cm⁻¹": "79 93 97 98 117 273 439 439 466", "atoms_Å": "Cr 0.000 0.000 0.000; Br 0.503 -2.105 0.108; Br 0.098 0.675 -2.057; Br 1.407 1.153 1.177; Br -2.006 0.277 0.773"}}, {"species": "CrBr4⁻", "spin": "quartet", "⟨S²⟩_in_ωB97M-V": 3.82, "spins_relaxed": ["doublet", "quartet"], "starts_relaxed": {"by the learned potential": 24, "by DFT": 9}, "in_ωB97X-D3(BJ)": {"parts": [{"part": "Cr", "count": 1, "Hirshfeld_charge_e": 0.35, "Hirshfeld_spin": 2.84}, {"part": "Br", "count": 2, "distances_Å": {"Cr–Br": 2.337}, "Hirshfeld_charge_e": -0.32, "Hirshfeld_spin": 0.02}, {"part": "Br", "count": 2, "distances_Å": {"Cr–Br": 2.377}, "Hirshfeld_charge_e": -0.36, "Hirshfeld_spin": 0.06}], "angles_degrees": {"Br–Cr–Br": [104, 106, 133]}, "zero_point_energy_eV": 0.094, "harmonic_wavenumbers_cm⁻¹": "43 52 66 84 85 202 310 336 342", "atoms_Å": "Cr 0.000 0.000 0.000; Br 0.585 -2.256 0.166; Br 0.560 0.569 -2.239; Br 1.544 1.178 1.299; Br -2.015 0.159 1.250"}}], "notes_on_the_results": {"doubts": ["ωB97M-V is 0.62 eV from CCSD(T) for e⁻ + CrBr4 → CrBr3⁻ + Br (and over 0.35 eV for the anion's vertical detachment energy, the vertical electron affinity, the adiabatic electron affinity, the vertical ionisation energy, the adiabatic ionisation energy and 3 more thresholds), so the main value is unsure.", "CCSD(T) is unsure, since its triples move it by 1.42 eV for e⁻ + CrBr4 → CrBr3⁻ + Br (and over 0.6 eV for the vertical ionisation energy, the anion's vertical detachment energy, the vertical electron affinity, the adiabatic electron affinity, the adiabatic ionisation energy and 3 more thresholds).", "The double hybrid lies 0.81 eV outside the other functionals' range for e⁻ + CrBr4 → CrBr3⁺ + Br⁻ + e⁻ (and over 0.6 eV for the vertical ionisation energy and 1 more threshold). Either side may be wrong, as where one determinant describes a species badly.", "In the reference determinant of B2GP-PLYP-D3(BJ), CrBr4 is a mixture of spins (⟨S²⟩ is 2.25, against 2.00 for a pure triplet), which makes B2GP-PLYP-D3(BJ) less sure.", "The quartet of CrBr4⁺ lies too close to its doublet to be sure of its spin.", "In the reference determinant of CCSD(T), CrBr4⁺ is a mixture of spins (⟨S²⟩ is 1.07, against 0.75 for a pure doublet), which makes CCSD(T) and B2GP-PLYP-D3(BJ) less sure.", "The quintet of CrBr3⁺ lies too close to its triplet to be sure of its spin.", "The methods disagree on the spin of CrBr3⁺: the singlet is lower in B2GP-PLYP-D3(BJ), by up to 0.56 eV. The relaxed CrBr3⁺ is taken as the triplet in every method.", "In ωB97M-V, CrBr3⁺ is a mixture of spins (⟨S²⟩ is 2.22, against 2.00 for a pure triplet), and no energy is corrected for that.", "In ωB97M-V, CrBr4⁺ at the neutral's structure is a mixture of spins (⟨S²⟩ is 0.96, against 0.75 for a pure doublet), and no energy is corrected for that.", "In ωB97M-V, CrBr4 at the anion's structure is a mixture of spins (⟨S²⟩ is 2.26, against 2.00 for a pure triplet), and no energy is corrected for that."]}, "run_times": ["ωB97X-D3(BJ) relaxations of a neutral species, with its vibrations, and its single points in four functionals and with spin–orbit coupling, and its ions at that structure, its Hartree–Fock orbitals and its dipole in small fields, in PySCF (5 atoms): 1,560 s on 8 vCPUs (AMD EPYC).", "CCSD(T) in a quadruple-zeta basis, in PySCF, 12 runs (4 to 5 atoms): 755 to 5,237 s each on 16 vCPUs (AMD EPYC, Intel Xeon).", "search over the ions' shapes, conformers and spins, with the learned potential OrbMol-v2, 2 runs (4 to 5 atoms): 26 to 35 s each on 4 vCPUs (AMD EPYC).", "ωB97X-D3(BJ) relaxations of a cation, with its vibrations, and its single points in four functionals and with spin–orbit coupling, in PySCF (5 atoms): 4,110 s on 8 vCPUs (AMD EPYC).", "ωB97X-D3(BJ) relaxations of an anion, with its vibrations, and its single points in four functionals and with spin–orbit coupling, in PySCF (5 atoms): 2,019 s on 8 vCPUs (AMD EPYC).", "ωB97X-D3(BJ) relaxations of a cation, with a single point in ωB97M-V, in PySCF, 2 runs (4 to 5 atoms): 101 to 220 s each on 4 vCPUs (AMD EPYC).", "ωB97X-D3(BJ) relaxations of a neutral species, with its vibrations, and its single points in four functionals and with spin–orbit coupling, and its ions at that structure, its Hartree–Fock orbitals and its dipole in small fields, in PySCF, 2 runs (1 to 4 atoms): 18 to 1,937 s each on 4 vCPUs (AMD EPYC).", "ωB97X-D3(BJ) relaxations of a cation, with its vibrations, and its single points in four functionals and with spin–orbit coupling, in PySCF, 2 runs (1 to 4 atoms): 17 to 4,285 s each on 4 vCPUs (AMD EPYC).", "ωB97X-D3(BJ) relaxations of an anion, with its vibrations, and its single points in four functionals and with spin–orbit coupling, in PySCF, 2 runs (1 to 4 atoms): 22 to 1,433 s each on 4 vCPUs (AMD EPYC).", "CCSD(T) in a quadruple-zeta basis, in PySCF, 3 runs (1 atoms): 13 to 16 s each on 4 vCPUs (AMD EPYC)."]}